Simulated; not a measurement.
{"formula": "Hf4AuIn", "space_group": "P4/mmm", "property": "Mössbauer parameters", "of": {"nucleus": "197Au"}, "method": {"name": "r²SCAN", "program": "dft", "known_error": "Those of linear gold(I) were 11 to 38% too small, and those of square-planar gold(III) up to 1.9 mm/s off, most of all where the measured one is near zero."}, "notes": ["Spin–orbit coupling is left out, which can move the gradients at and beside Hf, Au and In. In our tests it moved some heavy elements' by next to nothing, and Bi's in Bi₂Se₃ by over half.", "The line was fitted to shifts from −1.47 to +2.45 mm/s, so one outside that range may be further off."], "structure": {"cell": {"a": 3.165, "c": 12.716}, "sites": [["Hf", "2g", 0, 0, 0.319], ["Hf", "2h", 0.5, 0.5, 0.1528], ["Au", "1a", 0, 0, 0], ["In", "1d", 0.5, 0.5, 0.5]], "relaxed_in": "r²SCAN", "starting_structure": "a calculated one from the Alexandria database"}, "values": {"sites": {"Au": {"isomer_shift_mm_per_s": null, "quadrupole_splitting_mm_per_s": -2.25, "Vzz_1e21_V_per_m2": -21.2, "asymmetry": 0, "Vzz_axis": "along c"}}}, "ground_state": {"method": "r²SCAN", "program": "dft", "energy_above_hull_meV_per_atom": 9, "magnetic_order": "none"}, "notes_on_the_results": {"notes": ["The parameters are for atoms at rest. Velocities are for the γ ray of 77.3 keV. The splitting has the sign of eQVzz, for the ground level's tabulated quadrupole moment Q of +547 mb (Stone, IAEA, INDC(NDS)-0833, 2021).", "At Au the isomer shift comes out as +5.15 mm/s.", "By Löwdin's projections in the DFT code, Au's d orbitals hold 9.55 electrons, and dxy + dx²−y² − (dxz + dyz)/2 − dz² is 0.00, with z along the axis of Vzz. These counts move charge from anions to cations, so they compare only between sites with like neighbours, and to about 0.03 electron. A positive imbalance makes Vzz more positive, but uneven p orbitals, which aren't counted, often outweigh it.", "The isomer shift is against a source in Pt, from the density at the nucleus by a straight line that is fitted to the measured shifts of 12 sites. It misses those by nearly a fifth of their range, so the shift isn't given as a value."]}, "run_times": {"this_property": ["r²SCAN single point with electric field gradients (6 atoms, 3,240 k-points): 2.2 min on 4 vCPUs (Intel Xeon).", "r²SCAN single point with electric field gradients on a coarser k-mesh as a check (6 atoms, 1,452 k-points): 72 s on 4 vCPUs (Intel Xeon).", "r²SCAN single point (6 atoms, 676 k-points): 25 s on 4 vCPUs (AMD EPYC).", "Together these used 15 vCPU-minutes."]}}